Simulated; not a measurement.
{"formula": "La2Ag4Ga3Sn", "space_group": "P-4m2", "property": "plasma frequency and Fermi velocity", "method": {"name": "r²SCAN", "program": "The DFT code and BoltzTraP2 26.3.1", "known_error": "In our tests on 28 metals, its plasma frequencies missed the measured ones by 13% in the median and were mostly too high, most of all in the magnets Fe and FeSn, at 1.7 and 2.6 times the measured."}, "notes": ["BoltzTraP2 interpolated the bands from 1536 irreducible k-points. The sums over the Fermi surface are at 300 K, without spin–orbit coupling. The plasma frequency is Drude's, unscreened. All electrons are taken to have one mean free path λ, which isn't calculated. Correlations that make electrons heavier are left out."], "structure": {"cell": {"a": 4.455, "c": 11.072}, "sites": [["La", "2g", 0, 0.5, 0.24], ["Ag", "1a", 0, 0, 0], ["Ag", "1b", 0.5, 0.5, 0], ["Ag", "2g", 0, 0.5, 0.6442], ["Ga", "1c", 0.5, 0.5, 0.5], ["Ga", "2g", 0, 0.5, 0.873], ["Sn", "1d", 0, 0, 0.5]], "relaxed_in": "r²SCAN", "starting_structure": "a calculated one from the Alexandria database"}, "values": {"plasma_frequency_eV": 4.78, "rms_fermi_velocity_1e5_m_per_s": 6.13, "resistivity_times_mean_free_path_1e-16_ohm_m2": 14.0, "lowest_plasma_frequency_eV": 4.08, "highest_plasma_frequency_eV": 5.09, "resistivity_times_mean_free_path_along_best_axis_1e-16_ohm_m2": 12.5, "resistivity_times_mean_free_path_along_worst_axis_1e-16_ohm_m2": 18.6}, "ground_state": {"method": "r²SCAN", "program": "dft", "energy_above_hull_meV_per_atom": 85, "magnetic_order": "none"}, "notes_on_the_results": {"notes": ["The plasma frequency is 5.09 eV in the ab plane and 4.08 along c, with a root mean square of 4.78. On their own k-mesh, these sums have 0.51 states per eV and atom at the Fermi level.", "The resistivity times λ is 12.5 × 10⁻¹⁶ Ω m² in the ab plane and 18.6 along c, with a harmonic mean of 14.0."]}, "run_times": {"this_property": ["r²SCAN single point with band energies (10 atoms, 196 k-points, bands at 50 k-points): 49 s on 4 vCPUs (Intel Xeon).", "r²SCAN single point with band energies, 9 runs (10 atoms, 196 k-points): from 21 s (bands at 105 k-points) to 76 s (bands at 320 k-points) on 16 vCPUs (Intel Xeon), summing to 7.8 min.", "BoltzTraP2, band interpolation and Boltzmann transport, 5 runs (10 atoms, 6 bands): from 5 s (50 irreducible k-points) to 20 s (1,536 irreducible k-points) on 4 vCPUs (Intel Xeon), summing to 49 s.", "Together these used 2.2 vCPU-hours."]}}